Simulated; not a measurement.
{"formula": "Ba2Sr3CaS6", "space_group": "C2/m", "property": "effective masses", "method": {"name": "r²SCAN+rVV10 without spin–orbit coupling or phonons, as the bare bands' conductivity masses, averaged over each edge's carriers at 300 K", "program": "The DFT code and BoltzTraP2 26.3.1", "known_error": "In our tests against HSE06 with spin–orbit coupling, r²SCAN's mean masses were 8% off for the electrons of 12 semiconductors and 13% off for the holes of nine, which were mostly too light."}, "notes": ["A carrier's mass is the harmonic mean over directions.", "The distance to the next band is the least at one k-point, among the states within 0.1 eV of the edge.", "Coordinates of k are in the reciprocal axes of the conventional cell.", "The remaining notes are on the crystal's structure and ground state.", "The gap in r²SCAN+rVV10 is typically 20 to 30% too narrow, by our tests."], "structure": {"cell": {"a": 7.473, "b": 12.942, "c": 7.46, "beta": 109.53}, "sites": [["Ba", "4g", 0, 0.1667, 0], ["Sr", "2c", 0, 0, 0.5], ["Sr", "4h", 0, 0.3332, 0.5], ["Ca", "2b", 0, 0.5, 0], ["S", "4i", 0.2681, 0, 0.2525], ["S", "8j", 0.2442, 0.3412, 0.2561]], "relaxed_in": "r²SCAN+rVV10", "starting_structure": "a calculated one from the Alexandria database"}, "values": {"electron_mass_mₑ": 0.44, "electron_masses_by_direction_mₑ": {"along [101]": 0.42, "along b": 0.43, "at 2° from [10−1]": 0.47}, "electron_density_of_states_mass_mₑ": 0.93, "effective_density_of_conduction_states_at_300_K_per_cm3": 2.2e+19, "conduction_bottom_at": "zone-boundary point k = (0, 1, 0)", "distance_to_the_next_conduction_band_eV": 0.59, "hole_mass_mₑ": 0.96, "hole_masses_by_direction_mₑ": {"at 13° from the normal to the ab plane": 0.92, "along b": 0.95, "at 13° from a": 1.0}, "hole_density_of_states_mass_mₑ": 2.1, "effective_density_of_valence_states_at_300_K_per_cm3": 7.6e+19, "valence_top_at": "Γ", "distance_to_the_next_valence_band_eV": 0.0}, "ground_state": {"method": "r²SCAN+rVV10", "program": "dft", "energy_above_hull_meV_per_atom": 36, "magnetic_order": "none"}, "notes_on_the_results": {"notes": ["Two bands meet at the valence top."]}, "run_times": {"this_property": ["r²SCAN+rVV10 single point with band energies, 6 runs (12 atoms, 3×3×3 k-mesh): from 8 s (bands at 55 k-points) to 25 s (bands at 264 k-points) on 16 vCPUs (AMD EPYC), summing to 97 s.", "BoltzTraP2, band interpolation and Boltzmann transport (12 atoms, 7 bands, 667 irreducible k-points): 37 s on 4 vCPUs (AMD EPYC).", "Together these used 28 vCPU-minutes."]}}